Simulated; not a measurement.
{"formula": "Rb2Y2Se3S", "space_group": "P3m1", "property": "electric field gradients and quadrupole couplings", "method": {"name": "r²SCAN+rVV10", "program": "dft", "known_error": "In our tests on 74 crystals, 83 quadrupole couplings of various elements lay typically 10% from the measured ones, and within 25% four times in five, though small ones can be far off."}, "notes": ["The gradients are for atoms at rest. Vzz is the tensor's principal value of largest size. A coupling is the size of eQVzz/h, for the isotope's tabulated quadrupole moment Q (Stone, IAEA, INDC(NDS)-0833, 2021). A site's number counts its element's sites in the structure's order.", "The remaining notes are on the crystal's structure and ground state.", "The gap in r²SCAN+rVV10 is typically 20 to 30% too narrow, by our tests."], "structure": {"cell": {"a": 4.154, "c": 15.68}, "sites": [["Rb", "1a", 0, 0, 0], ["Rb", "1b", "1/3", "2/3", 0.4925], ["Y", "1c", "2/3", "1/3", 0.2385], ["Y", "1c", "2/3", "1/3", 0.7463], ["Se", "1a", 0, 0, 0.3399], ["Se", "1a", 0, 0, 0.6457], ["Se", "1b", "1/3", "2/3", 0.8473], ["S", "1b", "1/3", "2/3", 0.1477]], "relaxed_in": "r²SCAN+rVV10", "starting_structure": "a calculated one from the Open Quantum Materials Database"}, "values": {"sites": {"Rb1": {"Vzz_1e21_V_per_m2": -6.23, "asymmetry": 0.0, "Vzz_axis": "along c", "isotope": "87Rb", "quadrupole_coupling_size_MHz": 20.1, "highest_NQR_line_MHz": 10.0}, "Rb2": {"Vzz_1e21_V_per_m2": -6.37, "asymmetry": 0.0, "Vzz_axis": "along c", "isotope": "87Rb", "quadrupole_coupling_size_MHz": 20.6, "highest_NQR_line_MHz": 10.3}, "Y1": {"Vzz_1e21_V_per_m2": 2.17, "asymmetry": 0.0}, "Y2": {"Vzz_1e21_V_per_m2": 0.87, "asymmetry": 0.0}, "Se1": {"Vzz_1e21_V_per_m2": 0.024, "asymmetry": 0.0}, "Se2": {"Vzz_1e21_V_per_m2": 0.29, "asymmetry": 0.0}, "Se3": {"Vzz_1e21_V_per_m2": 0.27, "asymmetry": 0.0}, "S": {"Vzz_1e21_V_per_m2": -0.75, "asymmetry": 0.0, "isotope": "33S", "quadrupole_coupling_size_MHz": 1.26, "highest_NQR_line_MHz": 0.632}}}, "ground_state": {"method": "r²SCAN+rVV10", "program": "dft", "energy_above_hull_meV_per_atom": 6, "magnetic_order": "none"}, "run_times": {"this_property": ["r²SCAN+rVV10 single point with electric field gradients (8 atoms, 225 k-points): 22 s on 4 vCPUs (Intel Xeon)."]}}